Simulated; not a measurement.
{"formula": "KCoO2", "space_group": "P4/nmm", "property": "Bader charges", "method": {"name": "r²SCAN+U (U = 2.3 eV on Co), with Bader's analysis of the density", "program": "our DFT code", "known_error": "In our tests on over 100 crystals, our DFT code's and VASP's mean charges of an element differed by 0.01 e in the median, and by about 0.3 e at most, in perchlorates, where our DFT code's match a calculation with all the electrons."}, "notes": ["Sites are numbered by element in the order of the structure's list, and are given only where an element's atoms differ by 0.05 e or more.", "A Bader charge is not an oxidation state: in a salt it's usually smaller, and in an alloy it also counts how the atoms share the space.", "Our own script averages the atoms' charges, and gives any maximum of the density on a bond between two like atoms of a non-metal or metalloid to those atoms.", "The remaining notes are on the crystal's structure and ground state.", "In our tests on oxides, the gap in r²SCAN with a U missed measured ones by 0.5 eV on average, and was about as often too wide as too narrow.", "r²SCAN+U can choose the wrong magnetic order, or give one to a crystal that really has none."], "caution": "The crystal's structure or ground state is in some doubt; see the notes after the results.", "values": {"mean_charges_e": {"K": 0.83, "Co": 1.58, "O": -1.21}, "charges_of_unlike_sites_e": {"O1": -1.25, "O2": -1.16}, "mean_basin_volumes_Å3": {"K": 18.6, "Co": 9.0, "O": 14.8}}, "structure": {"origin_choice": 2, "cell": {"a": 3.796, "c": 7.925}, "sites": [["K", "2c", 0.25, 0.25, 0.3436], ["Co", "2c", 0.25, 0.25, 0.9087], ["O", "2a", 0.75, 0.25, 0], ["O", "2c", 0.25, 0.25, 0.6899]], "relaxed_in": "r²SCAN+U (U = 2.3 eV on Co)", "starting_structure": "a measured one from the Crystallography Open Database"}, "ground_state": {"method": "r²SCAN+U", "program": "our DFT code", "energy_above_hull_meV_per_atom": 0, "magnetic_order": "antiferromagnetic", "kind_of_order_is_decided_in_this_method": false}, "notes_on_the_results": {"notes": ["The remaining notes are on the crystal's structure and ground state.", "An atom of Co has a shortest bond of 1.73 Å, against 1.91 in the starting structure.", "The magnetic order is undecided, since the states that were compared may fill their orbitals differently."]}, "run_times": {"this_property": ["Our DFT code, r²SCAN+U single point with Bader charges (16 atoms, 200 k-points, spin-polarised): 15 s on 16 vCPUs (AMD EPYC)."]}}